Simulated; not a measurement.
{"formula": "Fe2NiPdN", "space_group": "P4/mmm", "property": "Bader charges", "method": {"name": "r²SCAN, with Bader's analysis of the density", "program": "our DFT code", "known_error": "In our tests on over 100 crystals, our DFT code's and VASP's mean charges of an element differed by 0.01 e in the median, and by about 0.3 e at most, in perchlorates, where our DFT code's match a calculation with all the electrons."}, "notes": ["A Bader charge is not an oxidation state: in a salt it's usually smaller, and in an alloy it also counts how the atoms share the space.", "Our own script averages the atoms' charges, and gives any maximum of the density on a bond between two like atoms of a non-metal or metalloid to those atoms.", "Electrons between the atoms, as in an electride, count as an atom's unless the density has a maximum there.", "The remaining notes are on the crystal's structure and ground state.", "r²SCAN can give a metal moments that are too large, or that the real one lacks, and can choose the wrong order."], "structure": {"cell": {"a": 3.862, "c": 3.766}, "sites": [["Fe", "2e", 0, 0.5, 0.5], ["Ni", "1a", 0, 0, 0], ["Pd", "1c", 0.5, 0.5, 0], ["N", "1b", 0, 0, 0.5]], "relaxed_in": "r²SCAN", "starting_structure": "a calculated one from the Alexandria database"}, "values": {"mean_charges_e": {"Fe": 0.88, "Ni": 0.36, "Pd": -0.66, "N": -1.45}, "mean_basin_volumes_Å3": {"Fe": 9.9, "Ni": 10.4, "Pd": 17.6, "N": 8.4}}, "ground_state": {"method": "r²SCAN", "program": "our DFT code", "energy_above_hull_meV_per_atom": 0, "magnetic_order": "ferromagnetic"}, "run_times": {"this_property": ["Our DFT code, r²SCAN single point with Bader charges (5 atoms, 1,458 k-points, spin-polarised): 48 s on 4 vCPUs (AMD EPYC)."]}}